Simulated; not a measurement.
{"formula": "Sr4Au5Ge3", "space_group": "Cm", "property": "relaxed structure and formation energy", "method": {"name": "r²SCAN", "program": "dft", "known_error": "On alloys and other crystals with few anions or none in our tests, it missed measured formation enthalpies by 0.05 eV per atom and volumes by 1.5% on average. Its competing phases and elements may have used any of our builds. Put on one zero, their energies agreed within 0.13 meV per atom in nine of ten, but about one magnetic run in fifty ended in another state."}, "notes": ["The values with spin–orbit coupling rest on a further run, with no atom moved. All the others leave it out.", "The hull is built from a list of measured and predicted phases of these elements, in the same method. Most of those were relaxed by a learned potential and then loosely by DFT, which in a few left the potential's cell as it was.", "In our tests the cohesive energies of 22 transition metals missed by 0.4 eV per atom on average, and a compound carries its elements' errors in proportion.", "The states at the Fermi level are averaged over about 0.1 eV.", "A label such as Sr1 counts that element's sites, in the structure's order.", "The formation energy is relative to fcc Sr (ferromagnetic in r²SCAN, unlike the real metal; the moments lower that metal by about 8 meV per Sr atom), fcc Au and diamond Ge.", "Our list of phases has no other structure of this formula, so none was compared."], "structure": {"cell": {"a": 11.112, "b": 4.656, "c": 11.078, "beta": 92.21}, "sites": [["Sr", "2a", 0, 0, 0], ["Sr", "2a", 0.1992, 0, 0.2916], ["Sr", "2a", 0.4849, 0, 0.5059], ["Sr", "2a", 0.701, 0, 0.7837], ["Au", "2a", 0.1954, 0, 0.5867], ["Au", "2a", 0.2877, 0, 0.994], ["Au", "2a", 0.4995, 0, 0.2097], ["Au", "2a", 0.7839, 0, 0.4807], ["Au", "2a", 0.9791, 0, 0.7172], ["Ge", "2a", 0.4054, 0, 0.7901], ["Ge", "2a", 0.7201, 0, 0.0939], ["Ge", "2a", 0.8994, 0, 0.2701]], "relaxed_in": "r²SCAN", "before_relaxation": {"source": "a guess, made by putting other elements into another crystal's structure, and relaxing or resizing it with learned potentials", "space_group": "Cm", "cell": {"a": 11.112, "b": 4.632, "c": 11.124, "beta": 92.54}, "sites": [["Sr", "2a", 0, 0, 0], ["Sr", "2a", 0.1983, 0, 0.288], ["Sr", "2a", 0.4836, 0, 0.5053], ["Sr", "2a", 0.7065, 0, 0.7802], ["Au", "2a", 0.1945, 0, 0.5807], ["Au", "2a", 0.2868, 0, 0.9927], ["Au", "2a", 0.498, 0, 0.2111], ["Au", "2a", 0.7839, 0, 0.4743], ["Au", "2a", 0.9878, 0, 0.7197], ["Ge", "2a", 0.4117, 0, 0.7938], ["Ge", "2a", 0.7185, 0, 0.0909], ["Ge", "2a", 0.8978, 0, 0.2669]]}}, "values": {"formation_energy_eV_per_atom": -0.758, "energy_above_hull_meV_per_atom": 5, "cohesive_energy_eV_per_atom": 3.75, "band_gap_eV": 0.0, "states_at_fermi_level_per_eV_per_atom": 0.27, "unenhanced_sommerfeld_coefficient_mJ_per_K2_per_mol_of_atoms": 0.64, "density_g_per_cm3": 9.01, "volume_Å3_per_atom": 23.86, "magnetic_order": "none", "formation_energy_with_spin_orbit_eV_per_atom": -0.763, "band_gap_with_spin_orbit_eV": 0.0, "states_at_fermi_level_with_spin_orbit_per_eV_per_atom": 0.31, "dimensions_of_bonding": 3, "is_polar": true, "nearest_neighbours_Å": {"Au–Ge": 2.61, "Au–Au": 2.8, "Sr–Au": 3.13, "Sr–Ge": 3.21}, "neighbours": {"Sr1": "6 Au at 3.13 to 3.31 Å, 6 Ge at 3.23 to 3.51 Å and 1 Sr at 3.85 Å", "Sr2": "5 Ge (2 at 3.21, 2 at 3.24 and 1 at 3.33 Å), 7 Au at 3.25 to 3.49 Å and 2 Sr at 3.85 and 3.89 Å", "Sr3": "9 Au at 3.23 to 3.40 Å, 3 Ge (1 at 3.30 and 2 at 3.60 Å) and 2 Sr at 3.83 and 3.89 Å", "Sr4": "8 Au at 3.19 to 3.52 Å, 4 Ge (2 at 3.25, 1 at 3.29 and 1 at 3.43 Å) and 1 Sr at 3.83 Å", "Au1": "3 Au (2 at 2.80 and 1 at 2.85 Å), 1 Ge at 3.18 Å and 6 Sr at 3.19 to 3.40 Å", "Au2": "3 Ge (1 at 2.65 and 2 at 2.70 Å), 6 Sr at 3.20 to 3.48 Å and 1 Au at 3.29 Å", "Au3": "3 Ge (2 at 2.68 and 1 at 2.81 Å), 1 Au at 3.29 Å and 6 Sr (3 at 3.29, 2 at 3.32 and 1 at 3.49 Å)", "Au4": "1 Ge at 2.71 Å, 3 Au (2 at 2.80 and 1 at 3.34 Å) and 6 Sr at 3.23 to 3.52 Å", "Au5": "2 Ge at 2.61 Å, 2 Au at 2.85 and 3.34 Å and 6 Sr at 3.13 to 3.45 Å", "Ge1": "4 Au (2 at 2.61, 1 at 2.65 and 1 at 3.18 Å) and 6 Sr at 3.25 to 3.43 Å", "Ge2": "3 Au (2 at 2.70 and 1 at 2.81 Å), 1 Ge at 2.73 Å and 6 Sr at 3.21 to 3.51 Å", "Ge3": "3 Au (2 at 2.68 and 1 at 2.71 Å), 1 Ge at 2.73 Å and 6 Sr at 3.23 to 3.60 Å"}, "lowest_mixture_of_other_formulas": [{"formula": "SrAuGe", "space_group": "Imm2", "share_of_atoms": 0.75, "formation_energy_eV_per_atom": -0.752, "structure_is_from": "our own calculations"}, {"formula": "SrAu2", "space_group": "Imma", "share_of_atoms": 0.25, "formation_energy_eV_per_atom": -0.793, "structure_is_from": "the Materials Project"}], "energy_above_that_mixture_meV_per_atom": 5}, "notes_on_the_results": {"notes": ["DFT reaches this structure both by itself and after a learned potential has taken the relaxation's first steps. No distortion of lower symmetry was looked for, except any that an order of spins or orbitals brings, so the crystal may be unstable against one.", "The relaxed crystal is itself among the listed phases, one built by analogy with a form of Ca₄Au₅Ge₃.", "No lower state came from starting with parallel spins."]}, "run_times": {"relaxation_and_ground_state": ["The learned potential PET-MAD, first guess at the structure, which DFT may not use (12 atoms): 10 s on 4 vCPUs (AMD EPYC).", "r²SCAN single point, 3 runs (12 atoms): from 28 s (128 k-points, light settings) to 30 s (30 k-points, spin-polarised) on 4 vCPUs (AMD EPYC), summing to 87 s.", "r²SCAN single point, 3 runs (12 atoms): from 10 s (128 k-points, spin-polarised, light settings) to 21 s (384 k-points) on 16 vCPUs (AMD EPYC), summing to 45 s.", "r²SCAN relaxation, 3 runs (12 atoms): from 12 s (48 k-points, 5 steps) to 37 s (128 k-points, 7 steps) on 16 vCPUs (AMD EPYC), summing to 77 s.", "r²SCAN single point with band energies (12 atoms, 160 k-points, bands at 236 k-points): 53 s on 16 vCPUs (AMD EPYC).", "r²SCAN single point with density of states (12 atoms, 80 k-points, 640-point k-mesh for the density of states): 26 s on 16 vCPUs (AMD EPYC).", "r²SCAN+SOC single point with density of states (12 atoms, 80 k-points, 640-point k-mesh for the density of states): 87 s on 16 vCPUs (AMD EPYC).", "Together these used 83 vCPU-minutes."]}}